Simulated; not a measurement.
{"material": "ZrO2 with Ba on 3.12% of the cation sites and Mo on 3.12% of the cation sites, stress-free", "wanted": "its permittivity, stiffness and piezoelectric constants", "series": ["Fluorite oxides with 1 Ba on cation sites and 1 Mo on cation sites, in a cell of 32 formula units, stress-free: the host changes", "ZrO2 with 1 X on cation sites and 1 Mo on cation sites, in a cell of 32 formula units, stress-free: the element X changes", "ZrO2 with n Ba on cation sites and n Mo on cation sites, in a cell of 32 formula units, stress-free: the number n changes"], "method": "Plane-wave PAW DFT in our DFT code, at 0 K, in a neutral periodic cell of 32 formula units, Zr30BaMoO64, with a smooth cutoff centred at 570 eV (510 in HSE06). Structures were searched with the learned potential PET-MAD, and relaxed on the forces of r²SCAN+rVV10. The cations are in one fixed quasi-random arrangement. The search for the tetragonal phase leans against forms in which Hf and Zr lose their eighth bond, so such a form can lie lower. The cell's edges are relaxed and its angles held, but for the monoclinic one. Values in r²SCAN, PBEsol, LDA and HSE06 are each relaxed again in that functional, on its own lattice. Gaps are between the last filled and the first empty level on four k-points that include Γ, after a search for lower electronic states. Optical permittivities and Born charges are by perturbation theory, on k-points that our DFT code refines. The ions' harmonic response, the stiffness and the Berry phases are by finite differences on the k-point (¼, ¼, ¼), and in HSE06 on those four points.", "definitions": "Permittivities are relative and at fixed strain, stiffnesses are at fixed field, and piezoelectric constants are the proper ones. All are those of one domain, with no part from moving walls, hopping defects or a change of phase. Axes 1, 2 and 3 are x, y and z, which lie along or near each cell's a, b and c. In the polar phase a is the long axis, and c points along the polarisation as counted from the fluorite structure. The tetragonal phase has a cell like the fluorite's, and its fourfold axis is that of its largest shift, which is usually a. d33f is along c, with the plane across it clamped. A mean is a third of the trace. The effective polar frequency is that at which one vibration with all the Born charges' strength would give the ions' part of the permittivity. The shifts are means along axis 3, for a field or a strain along it, and linearity is tested only there. Coordinations are Hoppe's effective ones.", "known_errors": ["Mean errors of r²SCAN+rVV10 against measurements at room temperature, with marks that were set beforehand: monoclinic and polar fluorites' static permittivity, 17% on 4 values (mark 25%); bulk yttria-stabilised zirconia's static permittivity, 21% on 4 values (mark 20%) and 44% on 1 change with doping, which misses; doped tetragonal and cubic films' static permittivity, 41% on 6 values (mark 25%), which misses; yttria-stabilised zirconia's optical permittivity, 9% on 1 value (mark 10%).", "For HfO2 and its alloys alone, the sizes were off by these amounts: static permittivity −31 to +145% (8 values).", "For ZrO2 and its alloys alone, the sizes were off by these amounts: static permittivity −11 to +27% (6 values); optical permittivity +9% (1 value).", "Laboratories differ by up to about half on these permittivities. Stiffnesses, piezoelectric constants, strained films and uncompensated vacancies weren't checked against measurements.", "Against denser k-meshes, in one or two doped cells, the semilocal permittivities, stiffnesses and e33 moved by 0.2% at most, and the shears' e by under 2%, but the one k-point splits tetragonal HfO2's two equal principal values by up to 6%.", "In 16 polar cells VASP, along our DFT code's patterns of shifts, differed on average by 2.9% in the ions' part of ε33, 3.7% in e33 and 0.6% in C33.", "In 3 doped hafnias, the standard deviation between two or three quasi-random arrangements was 0 to 2% in the monoclinic phase's mean static permittivity, 1 to 5% in the polar one's, 18 to 39% in the tetragonal one's and 7 to 43% in e33.", "In 5 doped zirconias, the standard deviation between two or three quasi-random arrangements was 0 to 1% in the monoclinic phase's mean static permittivity, 1 to 10% in the polar one's, 2 to 7% in the tetragonal one's and 3 to 32% in e33."], "doubts": ["Some of these results are doubtful; see the notes after them."], "phases": {"polar orthorhombic (Pca2₁)": {"mean_static_permittivity": {"r²SCAN+rVV10": 28.5, "r²SCAN": 30.4, "PBEsol": 29.8, "LDA": 27.2, "HSE06": 29.2}, "static_permittivity_11_22_33": {"r²SCAN+rVV10": [23.4, 30.7, 31.4], "r²SCAN": [23.3, 34.2, 33.7], "PBEsol": [24.8, 32.8, 31.8], "LDA": [23.3, 29.8, 28.5], "HSE06": [22.2, 33.2, 32.1]}, "mean_optical_permittivity": {"r²SCAN+rVV10": 5.16, "r²SCAN": 5.07, "PBEsol": 5.64, "LDA": 5.64, "HSE06": 4.68}, "e33_C_per_m2": {"r²SCAN+rVV10": -2.23, "r²SCAN": -2.28, "PBEsol": -2.0, "LDA": -2.16, "HSE06": -1.86}, "e31_C_per_m2": {"r²SCAN+rVV10": -3.01, "r²SCAN": -3.61, "PBEsol": -2.7, "LDA": -1.94, "HSE06": -3.17}, "e32_C_per_m2": {"r²SCAN+rVV10": -2.17, "r²SCAN": -2.21, "PBEsol": -1.98, "LDA": -1.77, "HSE06": -1.74}, "e15_C_per_m2": {"r²SCAN+rVV10": -0.34, "r²SCAN": -0.48, "PBEsol": -0.32, "LDA": -0.2, "HSE06": -0.49}, "e24_C_per_m2": {"r²SCAN+rVV10": 0.87, "r²SCAN": 0.74, "PBEsol": 0.91, "LDA": 0.9, "HSE06": 0.66}, "d33_pm_per_V": {"r²SCAN+rVV10": -4.0, "r²SCAN": -4.1, "PBEsol": -3.5, "LDA": -4.8, "HSE06": -3.0}, "d31_pm_per_V": {"r²SCAN+rVV10": -8.5, "r²SCAN": -15.8, "PBEsol": -7.4, "LDA": -3.3, "HSE06": -13.2}, "d32_pm_per_V": {"r²SCAN+rVV10": -2.0, "r²SCAN": -1.7, "PBEsol": -2.0, "LDA": -1.8, "HSE06": -0.5}, "d15_pm_per_V": {"r²SCAN+rVV10": -4.4, "r²SCAN": -8.7, "PBEsol": -4.3, "LDA": -2.4, "HSE06": -9.9}, "d24_pm_per_V": {"r²SCAN+rVV10": 11.1, "r²SCAN": 10.1, "PBEsol": 12.4, "LDA": 11.4, "HSE06": 8.9}, "d33f_pm_per_V": {"r²SCAN+rVV10": -6.8, "r²SCAN": -7.01, "PBEsol": -6.19, "LDA": -6.64, "HSE06": -5.36}, "C11_C22_C33_GPa": {"r²SCAN+rVV10": [290, 353, 331], "r²SCAN": [212, 332, 327], "PBEsol": [292, 344, 326], "LDA": [349, 366, 330], "HSE06": [223, 352, 347]}, "C23_C13_C12_GPa": {"r²SCAN+rVV10": [121, 80, 115], "r²SCAN": [110, 49, 79], "PBEsol": [121, 87, 119], "LDA": [131, 109, 148], "HSE06": [123, 57, 92]}, "C44_C55_C66_GPa": {"r²SCAN+rVV10": [80, 76, 111], "r²SCAN": [75, 56, 96], "PBEsol": [75, 72, 106], "LDA": [81, 84, 117], "HSE06": [77, 50, 93]}, "Hill_bulk_and_shear_moduli_GPa": {"r²SCAN+rVV10": [177, 96], "r²SCAN": [143, 84], "PBEsol": [178, 91], "LDA": [201, 99], "HSE06": [157, 83]}, "gap_eV": {"r²SCAN+rVV10": 2.0, "r²SCAN": 2.17, "PBEsol": 1.74, "LDA": 1.64, "HSE06": 3.41}, "lattice_constants_A": {"r²SCAN+rVV10": [5.297, 5.085, 5.111], "r²SCAN": [5.346, 5.099, 5.132], "PBEsol": [5.281, 5.074, 5.099], "LDA": [5.231, 5.04, 5.056], "HSE06": [5.34, 5.082, 5.119]}, "what_explains_them_in_r²SCAN+rVV10": {"volume_per_cation_site_A3": 34.42, "density_g_per_cm3": 6.021, "by_element": {"Ba": {"coordination": 7.0, "bond_A": 2.496, "bader_charge_e": 1.54, "mean_born_charge_e": 2.94, "shift_against_O_pm_per_MV_per_cm": 1.28, "shift_against_O_pm_per_percent_of_strain": -3.36}, "Zr": {"coordination": 6.6, "bond_A": 2.144, "bader_charge_e": 2.69, "mean_born_charge_e": 5.4, "shift_against_O_pm_per_MV_per_cm": 1.09, "shift_against_O_pm_per_percent_of_strain": -1.48}, "Mo": {"coordination": 5.7, "bond_A": 1.95, "bader_charge_e": 2.84, "mean_born_charge_e": 6.41, "shift_against_O_pm_per_MV_per_cm": 1.26, "shift_against_O_pm_per_percent_of_strain": -1.98}, "O": {"coordination": 3.2, "bond_A": 2.134, "bader_charge_e": -1.33, "mean_born_charge_e": -2.68}}, "largest_shear_stress_that_the_held_shape_leaves_GPa": 0.4, "anions'_mean_polar_shift_A": 0.28, "effective_polar_frequency_per_cm": 283, "ions'_part_of_the_permittivity_33": {"linear": 26.3, "between fields of ±1 MV/cm": 26.4}, "with_the_ions_clamped": {"e33_C_per_m2": 0.65, "C33_GPa": 414}, "ions'_part_of_e33_C_per_m2": {"linear": -2.88, "between strains of ±0.5%": -2.88}}, "second_code": {"method": "VASP 6.6.1, in r²SCAN+rVV10 at 600 eV on a shifted 2×2×2 k-mesh, from its own forces, stresses and Berry phases at our DFT code's structure, with the ions free only along our DFT code's patterns of shifts", "ions'_part_of_the_permittivity_33": {"our DFT code": 26.3, "VASP": 26.21}, "e33_C_per_m2": {"our DFT code": -2.23, "VASP": -2.26}, "C33_GPa": {"our DFT code": 331, "VASP": 331}}}, "tetragonal (P4₂/nmc)": {"mean_static_permittivity": {"r²SCAN+rVV10": 42.4, "r²SCAN": 47.2, "PBEsol": 45.4, "LDA": 38.7, "HSE06": 45.6}, "static_permittivity's_principal_values": {"r²SCAN+rVV10": [20.7, 49.5, 56.9], "r²SCAN": [20.5, 57.1, 64.0], "PBEsol": [22.5, 51.9, 61.8], "LDA": [23.5, 40.8, 51.7], "HSE06": [20.9, 55.1, 60.8]}, "mean_optical_permittivity": {"r²SCAN+rVV10": 5.11, "r²SCAN": 5.07, "PBEsol": 5.59, "LDA": 5.62, "HSE06": 4.72}, "Hill_bulk_and_shear_moduli_GPa": {"r²SCAN+rVV10": [179, 59]}, "gap_eV": {"r²SCAN+rVV10": 2.61, "r²SCAN": 2.64, "PBEsol": 2.32, "LDA": 2.23, "HSE06": 3.88}, "lattice_constants_A": {"r²SCAN+rVV10": [5.241, 5.12, 5.108], "r²SCAN": [5.273, 5.129, 5.119], "PBEsol": [5.217, 5.109, 5.095], "LDA": [5.142, 5.074, 5.056], "HSE06": [5.254, 5.112, 5.103]}, "share_of_Hf_and_Zr_with_eight_bonds_of_those_that_vacancies_allow": {"r²SCAN+rVV10": 0.9, "r²SCAN": 0.9, "PBEsol": 0.93, "LDA": 0.93, "HSE06": 0.87}, "what_explains_them_in_r²SCAN+rVV10": {"volume_per_cation_site_A3": 34.27, "density_g_per_cm3": 6.048, "by_element": {"Ba": {"coordination": 7.9, "bond_A": 2.527, "bader_charge_e": 1.53, "mean_born_charge_e": 2.86, "shift_against_O_pm_per_MV_per_cm": 2.23}, "Zr": {"coordination": 6.5, "bond_A": 2.149, "bader_charge_e": 2.69, "mean_born_charge_e": 5.45, "shift_against_O_pm_per_MV_per_cm": 2.12}, "Mo": {"coordination": 4.0, "bond_A": 1.795, "bader_charge_e": 2.8, "mean_born_charge_e": 5.65, "shift_against_O_pm_per_MV_per_cm": 1.12}, "O": {"coordination": 3.1, "bond_A": 2.13, "bader_charge_e": -1.33, "mean_born_charge_e": -2.69}}, "largest_shear_stress_that_the_held_shape_leaves_GPa": 0.2, "anions'_mean_tetragonal_shift_along_a_b_c_A": [0.27, 0.09, 0.01], "effective_polar_frequency_per_cm": 223, "ions'_part_of_the_permittivity_33": {"linear": 50.9, "between fields of ±1 MV/cm": 51.0}}}, "monoclinic (P2₁/c)": {"mean_static_permittivity": {"r²SCAN+rVV10": 21.5, "r²SCAN": 22.1, "PBEsol": 22.5, "LDA": 21.1, "HSE06": 22.3}, "static_permittivity's_principal_values": {"r²SCAN+rVV10": [17.5, 22.7, 24.4], "r²SCAN": [17.8, 23.3, 25.2], "PBEsol": [18.2, 23.6, 25.7], "LDA": [17.2, 22.0, 24.0], "HSE06": [17.7, 22.2, 26.9]}, "mean_optical_permittivity": {"r²SCAN+rVV10": 5.04, "r²SCAN": 4.99, "PBEsol": 5.48, "LDA": 5.49, "HSE06": 4.57}, "Hill_bulk_and_shear_moduli_GPa": {"r²SCAN+rVV10": [152, 88]}, "gap_eV": {"r²SCAN+rVV10": 1.77, "r²SCAN": 1.8, "PBEsol": 1.53, "LDA": 1.5, "HSE06": 3.12}, "lattice_constants_A": {"r²SCAN+rVV10": [5.273, 5.143, 5.254], "r²SCAN": [5.322, 5.173, 5.25], "PBEsol": [5.283, 5.145, 5.234], "LDA": [5.22, 5.097, 5.204], "HSE06": [5.364, 5.174, 5.204]}, "what_explains_them_in_r²SCAN+rVV10": {"angles_deg": [90.0, 90.0, 98.6], "volume_per_cation_site_A3": 35.22, "density_g_per_cm3": 5.885, "by_element": {"Ba": {"coordination": 6.6, "bond_A": 2.485, "bader_charge_e": 1.53, "mean_born_charge_e": 2.91, "shift_against_O_pm_per_MV_per_cm": 0.63}, "Zr": {"coordination": 6.7, "bond_A": 2.143, "bader_charge_e": 2.68, "mean_born_charge_e": 5.34, "shift_against_O_pm_per_MV_per_cm": 0.62}, "Mo": {"coordination": 5.9, "bond_A": 1.96, "bader_charge_e": 2.84, "mean_born_charge_e": 6.49, "shift_against_O_pm_per_MV_per_cm": 0.65}, "O": {"coordination": 3.3, "bond_A": 2.135, "bader_charge_e": -1.32, "mean_born_charge_e": -2.65}}, "largest_shear_stress_that_the_held_shape_leaves_GPa": 0.8, "effective_polar_frequency_per_cm": 332, "ions'_part_of_the_permittivity_33": {"linear": 17.5, "between fields of ±1 MV/cm": 17.5}}}}, "changes": {"from": "ZrO2, stress-free", "the polar phase's mean static permittivity": {"r²SCAN+rVV10": 3.5, "r²SCAN": 4.6, "PBEsol": 3.4, "LDA": 2.7, "HSE06": 4.4, "methods_agree_on_the_sign": "yes"}, "the polar phase's e33, in C/m²": {"r²SCAN+rVV10": -0.57, "r²SCAN": -0.8, "PBEsol": -0.44, "LDA": -0.38, "HSE06": -0.45, "methods_agree_on_the_sign": "yes"}, "the polar phase's d33 with its plane clamped, in pm/V": {"r²SCAN+rVV10": -2.37, "r²SCAN": -3.11, "PBEsol": -1.9, "LDA": -1.88, "HSE06": -1.8, "methods_agree_on_the_sign": "yes"}, "the tetragonal phase's mean static permittivity": {"r²SCAN+rVV10": -6.3, "r²SCAN": -9.6, "PBEsol": -6.1, "LDA": -1.5, "HSE06": -6.7, "methods_agree_on_the_sign": "yes"}, "the monoclinic phase's mean static permittivity": {"r²SCAN+rVV10": 1.7, "r²SCAN": 2.0, "PBEsol": 1.9, "LDA": 1.6, "HSE06": 3.1, "methods_agree_on_the_sign": "yes"}}, "r²SCAN+rVV10_structure_of_the_polar_phase": {"cell_A": [[10.595, 0.0, 0.0], [0.0, 10.171, 0.0], [0.0, 0.0, 10.222]], "fractional_positions": {"Ba": "0.9937 0.0009 0.9978", "Zr": "0.9823 0.9911 0.5004; 0.0153 0.7545 0.7464; 0.0132 0.7591 0.2495; 0.9870 0.4922 0.0001; 0.9851 0.4905 0.5003; 0.0203 0.2548 0.7420; 0.0161 0.2621 0.2553; 0.7631 0.9857 0.7462; 0.7633 0.9926 0.2549; 0.7375 0.7612 0.0087; 0.7348 0.7572 0.4986; 0.7655 0.4929 0.2480; 0.7265 0.2578 0.0050; 0.7354 0.2555 0.4974; 0.4854 0.9917 0.9992; 0.4842 0.9949 0.4999; 0.5088 0.7591 0.7457; 0.5146 0.7611 0.2488; 0.4839 0.4927 0.0022; 0.4836 0.4964 0.4980; 0.5157 0.2549 0.7537; 0.5124 0.2603 0.2529; 0.2642 0.9876 0.7510; 0.2655 0.9915 0.2491; 0.2372 0.7540 0.9973; 0.2318 0.7592 0.4965; 0.2674 0.4883 0.7489; 0.2646 0.4942 0.2525; 0.2351 0.2632 0.0044; 0.2381 0.2561 0.4979", "Mo": "0.7682 0.4863 0.7512", "O": "0.8559 0.8349 0.8615; 0.8832 0.8519 0.6209; 0.8654 0.8575 0.3784; 0.8658 0.8406 0.1375; 0.9281 0.5745 0.8042; 0.8113 0.5843 0.5836; 0.9297 0.5930 0.3271; 0.8154 0.5864 0.0661; 0.8513 0.3611 0.8665; 0.8859 0.3566 0.6246; 0.8625 0.3596 0.3751; 0.8846 0.3590 0.1228; 0.9224 0.0933 0.7790; 0.8072 0.0825 0.5548; 0.9329 0.0922 0.3192; 0.7961 0.1022 0.0881; 0.6147 0.8784 0.8737; 0.6324 0.8912 0.6227; 0.6139 0.8917 0.3760; 0.6304 0.8991 0.1251; 0.6888 0.6292 0.8092; 0.5665 0.6597 0.5702; 0.6829 0.6586 0.3214; 0.5705 0.6581 0.0707; 0.6162 0.3955 0.8730; 0.6500 0.3973 0.6350; 0.6138 0.3947 0.3801; 0.6303 0.3950 0.1284; 0.6774 0.1503 0.8287; 0.5664 0.1631 0.5745; 0.6761 0.1609 0.3241; 0.5545 0.1666 0.0692; 0.3688 0.8546 0.8739; 0.3839 0.8569 0.6236; 0.3640 0.8580 0.3745; 0.3909 0.8579 0.1230; 0.4348 0.5935 0.8239; 0.3167 0.5941 0.5734; 0.4322 0.5947 0.3233; 0.3215 0.5930 0.0743; 0.3673 0.3573 0.8737; 0.3935 0.3592 0.6238; 0.3650 0.3591 0.3748; 0.3811 0.3581 0.1262; 0.4310 0.0892 0.8194; 0.3176 0.0911 0.5727; 0.4326 0.0924 0.3240; 0.3133 0.0870 0.0688; 0.1317 0.8727 0.8580; 0.1320 0.8929 0.6192; 0.1118 0.8944 0.3739; 0.1516 0.8717 0.1358; 0.1754 0.6402 0.8257; 0.0651 0.6569 0.5702; 0.1791 0.6570 0.3247; 0.0585 0.6638 0.0634; 0.1120 0.3849 0.8762; 0.1396 0.3911 0.6247; 0.1156 0.3947 0.3780; 0.1342 0.4170 0.1259; 0.1772 0.1500 0.8273; 0.0675 0.1626 0.5635; 0.1855 0.1589 0.3249; 0.0809 0.1905 0.0892"}}, "notes_on_the_results": {"doubts": ["The polar phase's softest strain has a modulus of 76 GPa in r²SCAN+rVV10, 54 GPa in r²SCAN, 72 GPa in PBEsol, 80 GPa in LDA and 49 GPa in HSE06, so the constants d that involve it are uncertain."]}, "run_times": ["one phase's search with PET-MAD, and its r²SCAN+rVV10 relaxations in our DFT code, 6 runs (96 atoms): 144 to 535 s each on 8 vCPUs (Intel Xeon).", "r²SCAN+rVV10 relaxations and responses to fields and strains, for 3 phases, in our DFT code (96 atoms): 2,540 s on 16 vCPUs (AMD EPYC).", "the phases relaxed again in r²SCAN, in our DFT code, with steps from PET-MAD (96 atoms): 366 s on 8 vCPUs (AMD EPYC).", "r²SCAN relaxations and responses to fields and strains, for 3 phases, in our DFT code (96 atoms): 3,867 s on 16 vCPUs (Intel Xeon).", "the phases relaxed again in PBEsol, in our DFT code, with steps from PET-MAD (96 atoms): 501 s on 8 vCPUs (Intel Xeon).", "PBEsol relaxations and responses to fields and strains, for 3 phases, in our DFT code (96 atoms): 919 s on 16 vCPUs (AMD EPYC).", "the phases relaxed again in LDA, in our DFT code, with steps from PET-MAD (96 atoms): 428 s on 8 vCPUs (Intel Xeon).", "LDA relaxations and responses to fields and strains, for 3 phases, in our DFT code (96 atoms): 816 s on 16 vCPUs (AMD EPYC).", "HSE06 relaxations and responses to fields and strains, for 3 phases, in our DFT code (96 atoms): 393 s on one H100."]}